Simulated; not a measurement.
{"material": "amorphous Ga₀.₆Zr₀.₄O₁.₇ on 4H-SiC", "family": "amorphous insulators on GaN and silicon carbide", "design": {"channel": "4H-SiC", "host": "Ga", "guest": "Zr", "share": 0.4, "nitrogen": 0}, "what": "one cell of amorphous Ga₀.₆Zr₀.₄O₁.₇", "formula": "Ga24Zr16O68", "method": "Quenched from the melt with the learned potential PET-MAD, which also gave the vibrations, and relaxed with its cell in r²SCAN (our DFT code). The gap with vibrations is from one snapshot, so its difference from the gap at rest is noisy. A gap is at Γ. It passes over one filled level for every 20 anions, and up to as many empty ones that are spread over fewer than ten atoms. The optical permittivity is from r²SCAN in VASP.", "check_against_measurements": {"summary": "Barriers for holes were compared with 18 photoemission values from three groups, mostly of simple oxides on GaN. A change of insulator within one group's values was 0.63 eV off, against 1.03 eV for predicting no change, but among the metal oxides alone it was hardly better than predicting no change. Barriers for electrons failed the same check (1.6 eV off, no better than no change), and oxynitrides, the interface's own dipole and the other properties are unchecked.", "properties": {"barrier for holes": {"bar": "missed, with an error in a change of 0.63 eV, where 0.5 was allowed and predicting no change gives 1.03", "least_change_taken_as_resolved": "0.65 eV"}}, "failed": {"barrier for electrons": "an error in a change of 1.63 eV, against a bar of 0.50 and 1.60 for predicting no change"}}, "known_limit": "Against 12 measured cases on GaN and SiC, ten of this method's conduction edges were within about 0.8 eV, as often high as low. MgO's was about 3 eV too low, and that of an oxide of Al and Ti 1.5 eV too high. So a change in the barrier for electrons between insulators was no better than predicting none.", "caveats": ["By our own rule, a cell is partly crystallised if its cations' strongest Bragg peak is over half a perfect crystal's. Glassy ones have 0.15 to 0.4 of it, and some lie between.", "The hybrid's gaps of these glasses can miss those of real films by about 2 eV either way. Silica's is 9.9 eV against a measured 8.9 (Afanas'ev and Stesmans, 2000), and MgO's barriers on GaN are 2.3 eV for holes and 0.1 for electrons, against a measured 1.2 and 2.8 (Supardan and colleagues, 2019)."], "quench_ps": 14.4, "partly_crystallised": false, "density_g_cm3": 5.215, "optical_permittivity_zz": 3.948, "gap_ev": {"r2scan": 3.631, "hse06": 4.738, "dielectric_dependent_pbe0": 5.513, "dielectric_dependent_pbe0_with_vibrations": 5.226}, "cations": {"Ga": {"anions_around": 4.5, "median_bond_angstrom": 1.887}, "Zr": {"anions_around": 6.5, "median_bond_angstrom": 2.145}}, "largest_force_left_ev_angstrom": 0.045, "structure_from_learned_potential": {"lattice_angstrom": [[11.076, 0.0, 0.0], [0.0, 11.076, 0.0], [0.0, 0.0, 11.076]], "sites_fractional": [["O", 0.8546, 0.8878, 0.2765], ["Ga", 0.3458, 0.1634, 0.8623], ["O", 0.7267, 0.7395, 0.8017], ["O", 0.3055, 0.1008, 0.5071], ["Ga", 0.5456, 0.3708, 0.2176], ["Ga", 0.56, 0.7052, 0.7914], ["O", 0.8069, 0.1517, 0.275], ["O", 0.2199, 0.615, 0.5845], ["Ga", 0.1117, 0.5553, 0.7092], ["O", 0.6243, 0.3365, 0.0792], ["O", 0.8046, 0.5145, 0.97], ["Zr", 0.3832, 0.5262, 0.5558], ["Ga", 0.0568, 0.1859, 0.7662], ["O", 0.0773, 0.8571, 0.1286], ["O", 0.5785, 0.9339, 0.3237], ["O", 0.2815, 0.8912, 0.7382], ["Ga", 0.1963, 0.3874, 0.8703], ["Ga", 0.8416, 0.632, 0.0761], ["O", 0.8662, 0.7875, 0.0309], ["O", 0.4254, 0.7426, 0.8886], ["O", 0.4438, 0.5143, 0.0329], ["O", 0.4109, 0.2998, 0.9396], ["O", 0.8561, 0.4752, 0.4193], ["O", 0.4296, 0.0165, 0.9058], ["O", 0.707, 0.0513, 0.7874], ["Ga", 0.1093, 0.7194, 0.0445], ["Zr", 0.7394, 0.8728, 0.4], ["O", 0.582, 0.0958, 0.1188], ["O", 0.5689, 0.5351, 0.825], ["O", 0.0042, 0.6892, 0.7097], ["O", 0.258, 0.6482, 0.0587], ["O", 0.4568, 0.6746, 0.6543], ["O", 0.8013, 0.5184, 0.6584], ["Ga", 0.5355, 0.0305, 0.7749], ["Zr", 0.3704, 0.5891, 0.1976], ["Zr", 0.994, 0.1979, 0.312], ["O", 0.5459, 0.5342, 0.2495], ["O", 0.9064, 0.9169, 0.7767], ["O", 0.0265, 0.2218, 0.9248], ["O", 0.4155, 0.8751, 0.4821], ["Zr", 0.6272, 0.4345, 0.6746], ["O", 0.8103, 0.2591, 0.9613], ["Ga", 0.8361, 0.6776, 0.6849], ["Zr", 0.2004, 0.9838, 0.2092], ["O", 0.4351, 0.1451, 0.7141], ["O", 0.5743, 0.5146, 0.5138], ["O", 0.9018, 0.2147, 0.4709], ["O", 0.0101, 0.5884, 0.0946], ["Zr", 0.762, 0.8884, 0.9243], ["Ga", 0.5521, 0.4036, 0.9412], ["O", 0.0479, 0.4703, 0.8527], ["Zr", 0.9136, 0.3744, 0.5641], ["Ga", 0.1026, 0.2085, 0.0702], ["Ga", 0.7902, 0.948, 0.6593], ["O", 0.5519, 0.8814, 0.7085], ["O", 0.3735, 0.0352, 0.256], ["Ga", 0.9282, 0.9315, 0.1369], ["Zr", 0.4895, 0.938, 0.1296], ["O", 0.7198, 0.3032, 0.5828], ["Ga", 0.7691, 0.2149, 0.8078], ["O", 0.0865, 0.0489, 0.676], ["O", 0.5265, 0.1609, 0.4688], ["Zr", 0.7116, 0.1948, 0.4388], ["Zr", 0.9905, 0.5167, 0.284], ["O", 0.2692, 0.5235, 0.8022], ["O", 0.1478, 0.7999, 0.8964], ["O", 0.4536, 0.7584, 0.2048], ["Zr", 0.7352, 0.178, 0.1091], ["Ga", 0.3511, 0.5996, 0.9252], ["O", 0.6092, 0.8694, 0.0036], ["O", 0.3221, 0.3635, 0.4683], ["Ga", 0.4037, 0.8333, 0.6415], ["O", 0.0896, 0.0521, 0.3773], ["O", 0.0217, 0.6624, 0.3785], ["O", 0.8206, 0.0217, 0.0387], ["Ga", 0.1602, 0.0241, 0.523], ["Ga", 0.4354, 0.0315, 0.4101], ["Zr", 0.939, 0.399, 0.983], ["Ga", 0.323, 0.2848, 0.0841], ["Ga", 0.4866, 0.7707, 0.3678], ["Ga", 0.3179, 0.8746, 0.9068], ["O", 0.2028, 0.5269, 0.279], ["O", 0.3131, 0.9061, 0.0715], ["O", 0.8117, 0.5847, 0.2299], ["O", 0.0288, 0.0778, 0.1558], ["Ga", 0.4001, 0.2349, 0.5683], ["O", 0.8065, 0.8022, 0.5725], ["O", 0.2274, 0.8423, 0.3147], ["Zr", 0.1809, 0.7159, 0.4282], ["O", 0.3808, 0.3588, 0.2192], ["O", 0.137, 0.8557, 0.5506], ["O", 0.2552, 0.1392, 0.0247], ["O", 0.7428, 0.0221, 0.5192], ["Ga", 0.2274, 0.3624, 0.332], ["O", 0.0571, 0.365, 0.3805], ["O", 0.184, 0.3715, 0.035], ["O", 0.6328, 0.3086, 0.8134], ["O", 0.9579, 0.3311, 0.1572], ["Zr", 0.6878, 0.5354, 0.3674], ["O", 0.2166, 0.2474, 0.7787], ["O", 0.4477, 0.3797, 0.652], ["Zr", 0.0838, 0.8595, 0.7317], ["O", 0.6445, 0.7151, 0.3962], ["O", 0.1809, 0.2284, 0.2343], ["O", 0.3723, 0.6399, 0.3983], ["O", 0.9062, 0.2429, 0.7174], ["O", 0.658, 0.3395, 0.3334], ["O", 0.0694, 0.4216, 0.6235]]}, "structure_after_r2scan": {"lattice_angstrom": [[11.184, -0.017, 0.366], [-0.017, 10.817, -0.018], [0.366, -0.018, 11.122]], "sites_fractional": [["O", 0.8566, 0.8796, 0.2766], ["Ga", 0.3533, 0.1685, 0.8632], ["O", 0.726, 0.7489, 0.7955], ["O", 0.3062, 0.1039, 0.5047], ["Ga", 0.5329, 0.3711, 0.2124], ["Ga", 0.5615, 0.718, 0.7782], ["O", 0.8144, 0.1413, 0.2731], ["O", 0.2075, 0.5951, 0.5917], ["Ga", 0.0931, 0.5389, 0.7073], ["O", 0.611, 0.3363, 0.0706], ["O", 0.8255, 0.5163, 0.973], ["Zr", 0.3823, 0.5265, 0.5743], ["Ga", 0.0624, 0.2206, 0.7347], ["O", 0.0747, 0.8562, 0.1305], ["O", 0.589, 0.9477, 0.3398], ["O", 0.2815, 0.9093, 0.7402], ["Ga", 0.2222, 0.3928, 0.8737], ["Ga", 0.8502, 0.6358, 0.0807], ["O", 0.8761, 0.7904, 0.0243], ["O", 0.4295, 0.7561, 0.8851], ["O", 0.4584, 0.5326, 0.0367], ["O", 0.3898, 0.3156, 0.9481], ["O", 0.8411, 0.456, 0.4093], ["O", 0.4409, 0.0206, 0.9126], ["O", 0.7122, 0.0495, 0.7955], ["Ga", 0.1152, 0.7178, 0.0435], ["Zr", 0.7384, 0.8705, 0.4047], ["O", 0.5816, 0.095, 0.1236], ["O", 0.5674, 0.5425, 0.8161], ["O", 0.0011, 0.6863, 0.7112], ["O", 0.2595, 0.6413, 0.0613], ["O", 0.4512, 0.6846, 0.6505], ["O", 0.805, 0.5156, 0.6527], ["Ga", 0.5465, 0.0334, 0.7762], ["Zr", 0.3688, 0.5965, 0.2019], ["Zr", 0.9981, 0.2012, 0.3031], ["O", 0.5416, 0.5351, 0.2546], ["O", 0.9109, 0.9197, 0.7717], ["O", 0.014, 0.2141, 0.8987], ["O", 0.4051, 0.8778, 0.4779], ["Zr", 0.6286, 0.4305, 0.672], ["O", 0.8126, 0.2646, 0.9739], ["Ga", 0.8384, 0.6793, 0.6798], ["Zr", 0.1983, 0.9696, 0.2151], ["O", 0.4425, 0.1418, 0.7145], ["O", 0.5757, 0.5115, 0.5173], ["O", 0.9013, 0.2017, 0.4637], ["O", 0.0146, 0.5882, 0.1019], ["Zr", 0.7705, 0.8918, 0.925], ["Ga", 0.5444, 0.4081, 0.9408], ["O", 0.0702, 0.4758, 0.8601], ["Zr", 0.9079, 0.3626, 0.5542], ["Ga", 0.099, 0.1716, 0.0197], ["Ga", 0.8012, 0.9554, 0.6577], ["O", 0.5527, 0.8865, 0.6969], ["O", 0.3702, 0.0259, 0.255], ["Ga", 0.9251, 0.9329, 0.1351], ["Zr", 0.4842, 0.9384, 0.1132], ["O", 0.7184, 0.3007, 0.5706], ["Ga", 0.7718, 0.2187, 0.8236], ["O", 0.0855, 0.0621, 0.666], ["O", 0.5245, 0.1681, 0.4642], ["Zr", 0.7098, 0.1862, 0.4312], ["Zr", 0.9835, 0.5179, 0.2886], ["O", 0.299, 0.5259, 0.8034], ["O", 0.1486, 0.8009, 0.8949], ["O", 0.4586, 0.7665, 0.2098], ["Zr", 0.7281, 0.1889, 0.1233], ["Ga", 0.3662, 0.6062, 0.9264], ["O", 0.6154, 0.8639, 0.0025], ["O", 0.3208, 0.367, 0.4786], ["Ga", 0.4034, 0.8481, 0.6381], ["O", 0.0956, 0.0466, 0.3707], ["O", 0.0111, 0.6478, 0.4091], ["O", 0.8207, 0.0256, 0.0442], ["Ga", 0.1608, 0.0262, 0.5166], ["Ga", 0.4404, 0.0345, 0.4017], ["Zr", 0.9531, 0.3965, 0.9937], ["Ga", 0.2901, 0.2825, 0.1045], ["Ga", 0.4853, 0.7674, 0.3724], ["Ga", 0.3144, 0.881, 0.9029], ["O", 0.1975, 0.5359, 0.2925], ["O", 0.3103, 0.8987, 0.0682], ["O", 0.813, 0.5963, 0.2366], ["O", 0.0349, 0.0818, 0.1477], ["Ga", 0.3984, 0.2325, 0.5722], ["O", 0.8143, 0.8055, 0.5693], ["O", 0.2207, 0.8161, 0.3054], ["Zr", 0.1755, 0.6986, 0.4337], ["O", 0.3692, 0.3774, 0.2151], ["O", 0.143, 0.8528, 0.5533], ["O", 0.2559, 0.1287, 0.0188], ["O", 0.7384, 0.0234, 0.5258], ["Ga", 0.2252, 0.3697, 0.3513], ["O", 0.0516, 0.3683, 0.3947], ["O", 0.1567, 0.3501, 0.0298], ["O", 0.6318, 0.3073, 0.818], ["O", 0.9478, 0.3451, 0.1743], ["Zr", 0.6811, 0.5292, 0.3615], ["O", 0.2277, 0.2489, 0.7806], ["O", 0.4502, 0.3752, 0.6563], ["Zr", 0.0864, 0.8637, 0.7318], ["O", 0.6391, 0.7132, 0.3996], ["O", 0.1878, 0.2396, 0.2451], ["O", 0.3701, 0.6348, 0.4069], ["O", 0.8915, 0.24, 0.7092], ["O", 0.6564, 0.321, 0.3024], ["O", 0.064, 0.3803, 0.6417]]}, "run_times": ["r²SCAN and HSE06 on the channel's crystal in our DFT code (8 atoms): 8 s on 16 vCPUs (Intel Xeon).", "melt, quench and vibrations of the glass with PET-MAD, 6 runs (108 atoms): 845 to 2,530 s each on 4 vCPUs (AMD EPYC, Intel Xeon).", "r²SCAN relaxation of the glass in our DFT code, 6 runs (108 atoms): 100 to 278 s each on 16 vCPUs (AMD EPYC, Intel Xeon).", "levels of the glass in our DFT code, once with HSE06 and twice with dielectric-dependent PBE0, 6 runs (108 atoms): 224 to 487 s each on 16 vCPUs (AMD EPYC, Intel Xeon).", "melt and quench of the insulator on the channel with PET-MAD, 10 runs (288 atoms): 808 to 1,857 s each on 16 vCPUs (AMD EPYC, Intel Xeon).", "r²SCAN relaxation of the stack in our DFT code, 10 runs (384 atoms): 183 to 539 s each on 16 vCPUs (AMD EPYC, Intel Xeon)."]}